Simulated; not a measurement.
{"material": "Ag(001) on ZrO₂(111) (baddeleyite structure)", "family": "metal films on oxides and halides", "design": {"metal": "Ag(001)", "substrate": "ZrO2(111)"}, "interface": "Ag(001) on ZrO₂(111) (baddeleyite structure)", "metal_structure": "fcc", "model": "A clean film on a clean face, at 0 K. It is strained to a common cell with at least six of its atoms to a layer, and never to a smaller one or a multiple of that, even where the two lattices match, so it usually meets the face at many different sites. The work of adhesion is the work to part them, or twice the metal's surface energy if that is less. The contact angle follows from it by the Young–Dupré equation.", "method": "r²SCAN+rVV10 with PAW at 450 eV, in the DFT code. The learned potential PET-MAD searched for the face's reconstruction and the film's placing, and DFT relaxed the lowest that it found, with the ceramic's lower half held and the film's outer layers rigid. There is no dipole correction. Each material's crystal and surface energy, and an insulator's band edges, were calculated once beforehand, and aren't among this design's timed runs.", "check_against_measurements": {"summary": "The work of adhesion was compared with published wetting, mostly read at second hand (Harding 1970, Ogino 1973, Li 1992, Gladkikh 2015, and others). Nearly all is of liquid drops, whose works were divided by 0.78, the median ratio of the liquids' measured tensions to the calculated surface energies. On 46 pairs, changes were 0.73 J/m² off, against 0.84 for predicting none, but changes of substrate alone were no better than predicting none, and Fe, Co and Ni on silica came out about 1 J/m² too low. So the least change is supported only for a change of metal. A single contact angle, fitted to all pairs, does better, at 0.60. Pairs that reacted in the laboratory were left out, though some are allowed here, such as Ti on MgO. The angle was not scored, and the height and the barrier are unchecked. Three pairs that were found later, on Y₂O₃ and BaTiO₃, were missed by 0.4 to 0.6 J/m², and leave those figures nearly as they are. Only 16 of the listed crystals were compared, so the rest are unchecked, as are films of Sb, Bi and compounds.", "properties": {"work of adhesion": {"bar": "missed, with an error in a change of 0.73 J/m² where at most 0.45 was allowed, and 73% of signs right where 80% were needed", "least_change_taken_as_resolved": "0.8 J/m²"}}, "failed": {"a work of adhesion's change between two substrates": "an error in a change of 0.68 J/m², against a bar of 0.45 and 0.60 for predicting no change"}}, "work_of_adhesion_J_per_m2": 0.71, "work_to_part_J_per_m2": 0.71, "work_to_part_before_sides_relax_J_per_m2": 0.76, "work_to_part_by_PET_MAD_J_per_m2": 0.39, "given_back_as_sides_relax_J_per_m2": {"film": 0.02, "ceramic": 0.04}, "contact_angle_degrees": 117, "metal_surface_energy_J_per_m2": 1.29, "ceramic_surface_energy_mean_of_both_faces_J_per_m2": 1.57, "first_layer_above_highest_ceramic_atom_angstrom": 2.04, "first_layer_to_nearest_ceramic_atom": {"Ag–O": {"least_angstrom": 2.33, "mean_angstrom": 2.77, "film_atoms": 12, "film_atoms_near_the_least": 6, "near_means_within_angstrom": 0.35}, "Ag–Zr": {"least_angstrom": 3.21, "mean_angstrom": 3.45, "film_atoms": 12, "film_atoms_near_the_least": 9, "near_means_within_angstrom": 0.35}}, "in_the_top_angstrom_of_a_cell_of_the_bare_face": "4 O and 1 Zr", "area_angstrom2": 98.8, "film_principal_strains": [0.0202, -0.0279], "angle_as_laid_between_film_shortest_in_plane_bond_and_face_shortest_repeat_degrees": 11.4, "k_mesh": [3, 2, 1], "electron_barrier_with_HSE06_edges_eV": 1.2, "ceramic_HSE06_gap_on_its_mesh_eV": 5.23, "barrier_range_over_the_middle_atoms_eV": 0.82, "barrier_definition": "The bulk's HSE06 conduction edge, lined up on the electrostatic potential at the slab's middle atoms, less the slab's r²SCAN+rVV10 Fermi level. The range is the span of those atoms' line-ups. That span is between single sites of a thin, relaxed slab, and isn't the mean's error. In 173 test designs the innermost atoms alone moved the mean by at most about 0.25 eV.", "bulk_HSE06_and_r2SCAN_edges_seconds_on_16_CPUs": 103, "crystals": ["ZrO₂ is indexed in P21/c, with a = 5.131 Å, b = 5.232 Å, c = 5.290 Å, β = 99.2°, as DFT relaxed it."], "structure_relaxed_by_PET_MAD": {"cell_angstrom": [[4.184, 6.743, 0.0], [-10.472, 6.743, 0.0], [0.0, 0.0, 27.237]], "elements": ["O", "O", "O", "O", "O", "O", "O", "O", "Zr", "Zr", "Zr", "Zr", "Zr", "Zr", "Zr", "Zr", "O", "O", "O", "O", "O", "O", "O", "O", "O", "O", "O", "O", "O", "O", "O", "O", "Zr", "Zr", "Zr", "Zr", "Zr", "Zr", "Zr", "Zr", "O", "O", "O", "O", "O", "O", "O", "O", "O", "O", "O", "O", "O", "O", "O", "O", "Zr", "Zr", "Zr", "Zr", "Zr", "Zr", "Zr", "Zr", "O", "O", "O", "O", "O", "O", "O", "O", "Ag", "Ag", "Ag", "Ag", "Ag", "Ag", "Ag", "Ag", "Ag", "Ag", "Ag", "Ag", "Ag", "Ag", "Ag", "Ag", "Ag", "Ag", "Ag", "Ag", "Ag", "Ag", "Ag", "Ag", "Ag", "Ag", "Ag", "Ag", "Ag", "Ag", "Ag", "Ag", "Ag", "Ag", "Ag", "Ag", "Ag", "Ag", "Ag", "Ag", "Ag", "Ag", "Ag", "Ag", "Ag", "Ag", "Ag", "Ag"], "positions_angstrom": [[-7.151, 10.31, 5.5], [-4.007, 3.567, 5.5], [-1.075, 2.902, 5.769], [-4.219, 9.646, 5.769], [1.007, 5.459, 5.839], [-6.321, 5.459, 5.839], [-2.502, 6.27, 6.024], [-5.646, 13.013, 6.024], [2.987, 5.273, 6.437], [-4.341, 5.273, 6.437], [-0.751, 4.881, 6.503], [-3.895, 11.625, 6.503], [-6.126, 9.055, 6.693], [-2.982, 2.312, 6.693], [0.361, 1.599, 6.773], [-2.783, 8.342, 6.773], [-4.689, 7.441, 7.093], [2.639, 7.441, 7.093], [-8.041, 8.318, 7.156], [-0.713, 8.318, 7.156], [-5.846, 10.86, 7.619], [-2.702, 4.116, 7.619], [0.308, 3.471, 7.751], [-2.835, 10.215, 7.751], [-0.534, 5.826, 8.326], [-7.862, 5.826, 8.326], [2.45, 5.175, 8.499], [-4.878, 5.175, 8.499], [0.43, 0.945, 8.73], [-2.714, 7.689, 8.73], [-6.108, 8.602, 8.908], [1.22, 8.602, 8.908], [-8.02, 7.625, 9.282], [-0.692, 7.625, 9.282], [-4.595, 7.146, 9.359], [2.733, 7.146, 9.359], [0.571, 4.445, 9.516], [-6.757, 4.445, 9.516], [-6.462, 10.711, 9.628], [-3.317, 3.962, 9.63], [-8.323, 9.731, 10.006], [-0.995, 9.728, 10.002], [-1.298, 3.908, 10.213], [-4.441, 10.657, 10.207], [0.86, 6.405, 10.403], [-6.465, 6.404, 10.393], [-6.637, 12.514, 10.579], [-3.513, 5.76, 10.591], [-4.316, 8.124, 11.17], [-1.163, 1.384, 11.176], [-8.625, 7.495, 11.303], [-1.326, 7.49, 11.29], [-6.438, 10.042, 11.792], [-3.3, 3.268, 11.792], [0.692, 4.139, 11.84], [-2.451, 10.887, 11.832], [-1.238, 3.226, 12.169], [-4.378, 9.965, 12.154], [-8.338, 9.323, 12.194], [-1.022, 9.307, 12.187], [-3.242, 6.701, 12.385], [4.094, 6.705, 12.387], [0.326, 6.276, 12.435], [-6.994, 6.297, 12.423], [-1.528, 5.327, 12.796], [-4.648, 12.083, 12.849], [2.319, 6.145, 13.088], [-5.035, 6.152, 13.088], [0.266, 1.917, 13.165], [-2.916, 8.682, 13.161], [-7.29, 8.022, 13.426], [-0.012, 7.987, 13.425], [-7.864, 14.484, 15.52], [-5.776, 17.813, 15.51], [-8.524, 17.268, 15.545], [-11.273, 16.708, 15.605], [-6.464, 20.612, 15.624], [-9.22, 20.014, 15.678], [-11.992, 19.456, 15.512], [-14.846, 18.841, 15.441], [-9.861, 22.821, 15.507], [-12.665, 22.38, 15.426], [-5.055, 14.986, 15.516], [-3.016, 18.398, 15.489], [-6.07, 13.293, 17.558], [-3.982, 16.664, 17.559], [-6.762, 16.099, 17.587], [-9.551, 15.558, 17.62], [-4.675, 19.488, 17.587], [-7.457, 18.917, 17.636], [-10.292, 18.368, 17.66], [-13.098, 17.829, 17.565], [-8.185, 21.762, 17.639], [-11.012, 21.199, 17.578], [-13.772, 20.611, 17.507], [-11.688, 23.972, 17.537], [-7.83, 14.435, 19.7], [-5.738, 17.807, 19.7], [-8.529, 17.245, 19.7], [-11.32, 16.683, 19.7], [-6.437, 20.617, 19.7], [-9.228, 20.055, 19.7], [-12.02, 19.493, 19.7], [-14.811, 18.931, 19.7], [-9.928, 22.865, 19.7], [-12.719, 22.303, 19.7], [-5.038, 14.997, 19.7], [-2.946, 18.369, 19.7], [-6.084, 13.311, 21.737], [-3.992, 16.683, 21.737], [-6.784, 16.121, 21.737], [-9.575, 15.559, 21.737], [-4.692, 19.493, 21.737], [-7.483, 18.931, 21.737], [-10.274, 18.369, 21.737], [-13.066, 17.807, 21.737], [-8.182, 21.741, 21.737], [-10.974, 21.179, 21.737], [-13.765, 20.617, 21.737], [-11.673, 23.988, 21.737]]}, "structure_relaxed_by_DFT": {"cell_angstrom": [[4.184, 6.743, 0.0], [-10.472, 6.743, 0.0], [0.0, 0.0, 27.237]], "elements": ["O", "O", "O", "O", "O", "O", "O", "O", "Zr", "Zr", "Zr", "Zr", "Zr", "Zr", "Zr", "Zr", "O", "O", "O", "O", "O", "O", "O", "O", "O", "O", "O", "O", "O", "O", "O", "O", "Zr", "Zr", "Zr", "Zr", "Zr", "Zr", "Zr", "Zr", "O", "O", "O", "O", "O", "O", "O", "O", "O", "O", "O", "O", "O", "O", "O", "O", "Zr", "Zr", "Zr", "Zr", "Zr", "Zr", "Zr", "Zr", "O", "O", "O", "O", "O", "O", "O", "O", "Ag", "Ag", "Ag", "Ag", "Ag", "Ag", "Ag", "Ag", "Ag", "Ag", "Ag", "Ag", "Ag", "Ag", "Ag", "Ag", "Ag", "Ag", "Ag", "Ag", "Ag", "Ag", "Ag", "Ag", "Ag", "Ag", "Ag", "Ag", "Ag", "Ag", "Ag", "Ag", "Ag", "Ag", "Ag", "Ag", "Ag", "Ag", "Ag", "Ag", "Ag", "Ag", "Ag", "Ag", "Ag", "Ag", "Ag", "Ag"], "positions_angstrom": [[-7.151, 10.31, 5.5], [-4.007, 3.567, 5.5], [-1.075, 2.902, 5.769], [-4.219, 9.646, 5.769], [1.007, 5.459, 5.839], [-6.321, 5.459, 5.839], [-2.502, 6.27, 6.024], [-5.646, 13.013, 6.024], [2.987, 5.273, 6.437], [-4.341, 5.273, 6.437], [-0.751, 4.881, 6.503], [-3.895, 11.625, 6.503], [-6.126, 9.055, 6.693], [-2.982, 2.312, 6.693], [0.361, 1.599, 6.773], [-2.783, 8.342, 6.773], [-4.689, 7.441, 7.093], [2.639, 7.441, 7.093], [-8.041, 8.318, 7.156], [-0.713, 8.318, 7.156], [-5.846, 10.86, 7.619], [-2.702, 4.116, 7.619], [0.308, 3.471, 7.751], [-2.835, 10.215, 7.751], [-0.534, 5.826, 8.326], [-7.862, 5.826, 8.326], [2.45, 5.175, 8.499], [-4.878, 5.175, 8.499], [0.43, 0.945, 8.73], [-2.714, 7.689, 8.73], [-6.108, 8.602, 8.908], [1.22, 8.602, 8.908], [-8.02, 7.625, 9.282], [-0.692, 7.625, 9.282], [-4.595, 7.146, 9.359], [2.733, 7.146, 9.359], [0.571, 4.445, 9.516], [-6.757, 4.445, 9.516], [-6.452, 10.71, 9.651], [-3.309, 3.962, 9.656], [-8.325, 9.731, 9.989], [-0.998, 9.732, 9.989], [-1.295, 3.902, 10.184], [-4.441, 10.65, 10.179], [0.864, 6.4, 10.379], [-6.462, 6.402, 10.374], [-6.622, 12.517, 10.554], [-3.491, 5.767, 10.561], [-4.313, 8.128, 11.141], [-1.166, 1.384, 11.147], [-8.612, 7.49, 11.273], [-1.299, 7.498, 11.272], [-6.431, 10.03, 11.757], [-3.289, 3.261, 11.758], [0.684, 4.129, 11.801], [-2.466, 10.876, 11.797], [-1.226, 3.217, 12.176], [-4.368, 9.958, 12.159], [-8.331, 9.325, 12.185], [-1.006, 9.318, 12.204], [-3.22, 6.692, 12.38], [4.109, 6.696, 12.378], [0.334, 6.27, 12.431], [-6.995, 6.287, 12.426], [-1.532, 5.326, 12.757], [-4.669, 12.08, 12.802], [2.327, 6.135, 13.03], [-5.027, 6.14, 13.016], [0.272, 1.903, 13.121], [-2.91, 8.664, 13.122], [-7.294, 8.018, 13.382], [0.009, 7.982, 13.393], [-7.852, 14.459, 15.434], [-5.748, 17.79, 15.447], [-8.513, 17.25, 15.411], [-11.278, 16.702, 15.481], [-6.468, 20.582, 15.536], [-9.233, 20.013, 15.57], [-11.997, 19.437, 15.402], [-14.838, 18.855, 15.355], [-9.872, 22.841, 15.402], [-12.662, 22.368, 15.366], [-5.049, 14.982, 15.437], [-2.994, 18.376, 15.392], [-6.07, 13.288, 17.432], [-3.979, 16.662, 17.449], [-6.776, 16.094, 17.468], [-9.558, 15.559, 17.481], [-4.677, 19.484, 17.469], [-7.468, 18.908, 17.502], [-10.288, 18.351, 17.51], [-13.087, 17.818, 17.439], [-8.188, 21.756, 17.5], [-11.004, 21.188, 17.454], [-13.766, 20.599, 17.403], [-11.678, 23.969, 17.428], [-7.831, 14.427, 19.518], [-5.739, 17.799, 19.518], [-8.53, 17.237, 19.518], [-11.322, 16.675, 19.518], [-6.438, 20.608, 19.518], [-9.229, 20.046, 19.518], [-12.021, 19.485, 19.518], [-14.812, 18.923, 19.518], [-9.928, 22.856, 19.518], [-12.72, 22.294, 19.518], [-5.039, 14.989, 19.518], [-2.947, 18.361, 19.518], [-6.086, 13.303, 21.555], [-3.993, 16.675, 21.555], [-6.785, 16.113, 21.555], [-9.576, 15.551, 21.555], [-4.692, 19.485, 21.555], [-7.484, 18.923, 21.555], [-10.275, 18.361, 21.555], [-13.067, 17.799, 21.555], [-8.183, 21.732, 21.555], [-10.975, 21.17, 21.555], [-13.766, 20.608, 21.555], [-11.674, 23.98, 21.555]]}, "run_times": ["search of a film's placings with PET-MAD (120 atoms): 86 s on 16 vCPUs (Intel Xeon).", "r²SCAN+rVV10 relaxation of a slab, 5 runs (48 to 120 atoms): 42 to 534 s each on 16 vCPUs (AMD EPYC, Intel Xeon).", "r²SCAN+rVV10 levels of a slab (120 atoms): 154 s on 16 vCPUs (Intel Xeon)."]}